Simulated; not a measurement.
{"subject": "Diffusion of one Hf adatom on Hf(0001)", "series": ["Adatoms on Hf(0001), in which the adatom changes", "Hf adatoms on metals' close-packed faces, in which the substrate's metal changes", "Metals' own adatoms on metals' close-packed faces, in which the metal changes"], "substrate": "The cell has Hf₆₄ and one adatom, in 12.64 × 12.64 Å at 60°, and is 22.8 Å high. It was cut from the hcp crystal (a = 3.160 Å in PBEsol, and r²SCAN+rVV10's c/a of 1.577), with close-packed rows along x, and its lowest 32 atoms are held. The clean slab was relaxed in each semilocal method, also from one random shake, which found nothing lower by over 0.02 eV. No other reconstruction was tried, whatever the real face does.", "method": {"PBEsol": "Plane-wave PAW in the DFT code, with a cutoff of 420 eV (the middle of a smooth one), 3 × 3 k-points centred on Γ, Gaussian smearing of 0.15 eV extrapolated to zero, and a dipole correction. Sites and saddles were run without spin, unless a test of each found a lower magnetic state. Each site and saddle is converged to 0.03 eV/Å on DFT's own forces, and each saddle's DFT curvature along its path is negative or nearly zero, unless a doubt says otherwise. Forces had an SCF tolerance of 1e-6 eV an atom, which is looser than the default. Each energy had the default, and the program's search for lower electronic states. In a magnetic slab that search keeps the order of the slab's moments.", "r²SCAN+rVV10": "Converged in the same way at its own lattice constant (+0.8%), with a cutoff of 450 eV. Its points began at PBEsol's, and it had no search of its own for other sites or paths.", "RPBE": "Converged in the same way at its own lattice constant (+2.3%), with a cutoff of 420 eV. Its points began at PBEsol's, and it had no search of its own for other sites or paths.", "search": "The learned potential PET-MAD-S v1.6.0, corrected to this case's 16 PBEsol points, proposed the structures. From 6 unlike places it found 1 site and traced 2 paths between sites, and 2 exchanges with one surface atom, of which DFT followed the lowest if it came within about 0.6 eV of the hops. Every energy here is DFT's, but which sites a saddle joins, and the stability of each point in other directions, rest on that corrected potential.", "left_out": "The energies have no zero-point or thermal part, and no spin–orbit coupling. The cell is neutral, and the surface has no defects but those named."}, "known_errors": ["Against 87 measured barriers on flat faces, mostly of metals, r²SCAN+rVV10's median error is 26% (0.08 eV), more often too high than too low, which misses our mark of 20%. Between cases that share an adatom or a substrate and differ by over 0.1 eV, it has the right order in 169 of 186 pairs, with a mean error of 47% of the mean difference. The measurements have errors too, and those of different laboratories sometimes differ severalfold. On the 67 that all three have, the median errors are 25% in r²SCAN+rVV10, 26% in PBEsol and 19% in RPBE.", "Against 26 measured adsorption energies of metal atoms, nearly all on metals, r²SCAN+rVV10's median error is 26% (0.53 eV; always guessing the measured median gives 15%), and it binds too strongly in 21. That misses our mark of 10%.", "A harder search from other starts, begun on another potential, was made for 24 random cases of this sort. It changed none of 31 barriers by over 0.03 eV, and 2 more had a value in only one of the searches. Rearranged structures are only met by chance, and it met one over 0.1 eV below the usual search's lowest in 1 of those cases. In one its lowest site was 1.6 eV (20%) higher.", "In 15 random cases on flat metals, two more layers with a finer k-mesh and more vacuum changed barriers by a mean of 0.01 eV (2% of their mean size) and at most 0.03 eV, and adsorption energies by a mean of 0.04 eV (1% or less of their mean size) and at most 0.14 eV. In 1 case the larger cell gave no barrier. In one more the two cells' lowest sites were unlike structures, 2.8 eV apart.", "In 11 random cases on flat metals, a wider cell changed barriers by a mean of 0.01 eV (3% of their mean size) and at most 0.07 eV, and adsorption energies by a mean of 0.04 eV (1% of their mean size) and at most 0.11 eV. In one more the two cells' lowest sites were unlike structures, 1.1 eV apart."], "meanings": "An adsorption energy is from the clean slab and the free atom, and is negative where the atom binds. A barrier for hopping is the highest saddle on the lowest route that was found from the adatom's lowest site to a copy of it, less that site's energy. A structure counts as rearranged, and not as a site, if an atom of the slab has left its place, or if the adatom lies over 2 Å below where it would touch the slab from above (by covalent radii).", "doubts": ["Some of these results are doubtful; see the notes after them."], "energies_eV": {"barrier for hopping, in the easiest direction": {"PBEsol": 0.056, "r²SCAN+rVV10": 0.082, "RPBE": 0.068}, "adsorption energy": {"PBEsol": -5.564, "r²SCAN+rVV10": -5.187, "RPBE": -4.487}}, "agreement_between_methods": ["The barrier for hopping spans 0.026 eV among these 3 methods, or 38% of their mean size.", "The adsorption energy spans 1.077 eV among these 3 methods, or 21% of their mean size.", "They agree on the sign of each energy that more than one of them gives."], "rates_per_second": {"about": "At 25, 100, 250 and 400 °C, for crossing one copy of that saddle from the site that its barrier counts from, by transition-state theory with no tunnelling or recrossing. Every method takes PBEsol's prefactors, which treat the adatom alone, on a held slab, as a quantum harmonic oscillator. The prefactors haven't been checked against measurements, and an error of 0.1 eV in a barrier changes a rate 49-fold at 25 °C and 5.6-fold at 400 °C.", "hopping, in the easiest direction": {"prefactor": "1.1e12, 1.1e12, 1.1e12, 1.1e12 (from vibrations of 0.9, 1.7 and 3.7 THz at the site, and 1.4 and 3.7 THz across the saddle)", "note": "The barrier is under 3 kT from 25 °C in PBEsol and RPBE, and from 100 °C in r²SCAN+rVV10. The motion is then no longer by separate hops, and the rate is only a scale.", "PBEsol": "1.2e11, 1.8e11, 3.0e11, 4.0e11", "r²SCAN+rVV10": "4.3e10, 8.2e10, 1.7e11, 2.6e11", "RPBE": "7.5e10, 1.3e11, 2.3e11, 3.3e11", "fastest_over_slowest": "2.8, 2.2, 1.8, 1.6"}}, "routes_in_PBEsol": {"barrier for hopping, in the easiest direction": "Routes of this height span the whole plane. On the corrected potential one of them has 2 moves, of 1.6 and 1.5 Å, and advances by (-1.6, 2.7) Å."}, "sites_and_saddles_in_PBEsol": {"lowest site": {"place": "a bridge", "nearest_neighbours_A": "2 Hf at 2.76, 1 Hf at 3.24", "height_over_the_clean_slab's_outermost_atom_A": 2.12, "most_displaced_atom_of_the_slab": "Hf, by 0.18 Å", "adatom's_Hirshfeld_moment_muB": 0.0, "change_in_the_work_function_eV": -0.45, "atoms_around_the_adatom_A": "Hf 0.00 0.00 0.00; Hf 1.57 -0.05 -2.27; Hf -1.58 -0.05 -2.27; Hf 0.00 2.53 -2.02; Hf 0.00 -2.66 -1.99; Hf 3.18 2.70 -2.05; Hf -3.18 2.70 -2.05; Hf 3.13 -2.79 -2.07; Hf -3.13 -2.79 -2.07; Hf 0.00 0.90 -4.60"}, "saddle of the hop": {"energy_over_the_lowest_site_eV": 0.056, "place": "0.4 Å from an fcc hollow (above no atom of the second layer)", "nearest_neighbours_A": "1 Hf at 2.70, 1 Hf at 2.93, 1 Hf at 2.94", "height_over_the_clean_slab's_outermost_atom_A": 2.11, "most_displaced_atom_of_the_slab": "Hf, by 0.22 Å", "adatom's_Hirshfeld_moment_muB": 0.0, "change_in_the_work_function_eV": -0.44, "adatom's_rough_share_of_the_motion_along_the_path": 0.84, "atoms_around_the_adatom_A": "Hf 0.00 0.00 0.00; Hf 1.19 0.68 -2.33; Hf -1.92 0.65 -2.12; Hf -0.39 -1.99 -2.12; Hf -0.38 3.28 -1.99; Hf 2.66 -1.98 -1.99"}}, "clean_surface": {"work_function_eV": {"PBEsol": 4.44, "r²SCAN+rVV10": 4.34, "RPBE": 4.19}, "top_layer's_d_band_centre_from_the_Fermi_level_eV": {"PBEsol": {"Hf": 1.63}}, "largest_Hirshfeld_moment_of_an_atom_muB": {"PBEsol": 0.0, "r²SCAN+rVV10": 0.88, "RPBE": 0.59}}, "free_atom": {"moment_muB": {"PBEsol": 2.0, "r²SCAN+rVV10": 2.0, "RPBE": 2.0}}, "notes_on_the_results": {"doubts": ["The clean slab is magnetic in r²SCAN+rVV10 (up to 0.88 μB on an atom) and RPBE (up to 0.59 μB on an atom), but not in PBEsol. That magnetism may be an error of the functional, which its values then carry."]}, "run_times": ["r²SCAN+rVV10 relaxation of a bulk metal in the DFT code (2 atoms): 16 s on 8 vCPUs (AMD EPYC).", "r²SCAN+rVV10 relaxation of a clean slab (64 atoms): 4,021 s on 16 vCPUs (AMD EPYC).", "PBEsol relaxation of a bulk metal in the DFT code (2 atoms): 10 s on 8 vCPUs (AMD EPYC).", "PBEsol relaxation of a clean slab, 2 runs (64 atoms): 178 to 655 s each on 16 vCPUs (AMD EPYC).", "search for sites and paths on the learned potential PET-MAD-S v1.6.0 (65 atoms): 284 s on 8 vCPUs (AMD EPYC).", "PBEsol single points that steer the search in the DFT code, 4 runs (65 atoms): 287 to 1,059 s each on 16 vCPUs (AMD EPYC, Intel Xeon).", "search for sites and paths on the learned potential PET-MAD-S v1.6.0, corrected to the DFT points so far, 3 runs (65 atoms): 90 to 248 s each on 8 vCPUs (AMD EPYC, Intel Xeon).", "PBEsol points that settle a minimum, and its search for lower states, in the DFT code (65 atoms): 632 s on 16 vCPUs (AMD EPYC).", "PBEsol points that settle a saddle, and its search for lower states, in the DFT code, 2 runs (65 atoms): 1,089 to 1,205 s each on 16 vCPUs (AMD EPYC).", "PBEsol single point of a clean slab, with the search for lower states, in the DFT code (64 atoms): 679 s on 16 vCPUs (AMD EPYC).", "PBEsol states of a free atom in the DFT code (1 atoms): 22 s on 8 vCPUs (AMD EPYC).", "PBEsol single points for the adatom's vibrations in the DFT code, 2 runs (65 atoms): 346 to 423 s each on 16 vCPUs (AMD EPYC).", "r²SCAN+rVV10 single point of a clean slab, with the search for lower states, in the DFT code (64 atoms): 1,339 s on 16 vCPUs (AMD EPYC).", "r²SCAN+rVV10 states of a free atom in the DFT code (1 atoms): 61 s on 8 vCPUs (AMD EPYC).", "r²SCAN+rVV10 points that settle a minimum, and its search for lower states, in the DFT code (65 atoms): 1,516 s on 16 vCPUs (AMD EPYC).", "convergence of a site or saddle in the DFT code, with no result as it ran out of memory: 5,169 s on 16 vCPUs (Intel Xeon).", "r²SCAN+rVV10 points that settle a saddle, and its search for lower states, in the DFT code (65 atoms): 4,260 s on 32 vCPUs (AMD EPYC 9755).", "r²SCAN+rVV10 points that settle a saddle, and its search for lower states, in the DFT code (65 atoms): 6,734 s on 16 vCPUs (AMD EPYC 9755).", "RPBE relaxation of a bulk metal in the DFT code (2 atoms): 22 s on 8 vCPUs (AMD EPYC).", "RPBE relaxation of a clean slab, 2 runs (64 atoms): 407 to 859 s each on 16 vCPUs (AMD EPYC).", "RPBE single point of a clean slab, with the search for lower states, in the DFT code (64 atoms): 857 s on 16 vCPUs (AMD EPYC).", "RPBE states of a free atom in the DFT code (1 atoms): 27 s on 8 vCPUs (AMD EPYC).", "RPBE points that settle a minimum, and its search for lower states, in the DFT code (65 atoms): 4,756 s on 16 vCPUs (Intel Xeon).", "RPBE points that settle a saddle, and its search for lower states, in the DFT code, 2 runs (65 atoms): 3,343 to 4,491 s each on 16 vCPUs (AMD EPYC 9755)."]}